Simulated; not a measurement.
{"formula": "SrCa3Si2", "space_group": "Pmc2_1", "property": "Seebeck coefficient against doping and temperature", "of": {"carriers": "electrons"}, "method": {"name": "Boltzmann equation at a constant relaxation time, on r²SCAN's bands with spin–orbit coupling", "program": "The DFT code and BoltzTraP2 26.3.1", "known_error": "In our tests on 18 doped crystals with gaps under 1 eV in r²SCAN, it missed 76 measured coefficients by 24 μV/K in the median, and nine in ten by under 100. Our checks add no k-points between the lines that a note describes, so a value can occasionally be off by several times what they show, above all where many bands cross near an edge, as in a supercell."}, "notes": ["The undoped values hang on the gap, and the coefficient above all on the assumption that electrons and holes have the same relaxation time. At 300 K they hold only for a perfect crystal, since a real one's defects can outnumber so few carriers.", "Each mass is that of one parabolic band with as many electrons and the same conductivity or Seebeck coefficient. Those are of the electrons alone, and count the undoped crystal's own among them.", "The values without an axis are for grains of all orientations side by side.", "While one sign of carrier conducts, the coefficient depends on how the relaxation time changes with energy, and not on its length. The second set of values has scattering in proportion to the density of states, which in doped crystals missed measurements by more, nearly always falling short, and sometimes had the wrong sign.", "Doping only moves the Fermi level in the static crystal's bands, which is crude at 10²¹ per cm³. Phonon drag and polarons are left out, and whether the crystal can be so doped or so heated isn't calculated."], "caution": "Some of these results are doubtful; see the notes after them.", "values": {"net_doping_per_cm3": [1e+18, 1e+19, 1e+20, 1e+21], "seebeck_coefficient_microvolt_per_K": {"300 K": [-364, -178, -61, -40], "600 K": [-464, -277, -133, -77], "900 K": [-315, -352, -202, -107]}, "seebeck_coefficient_with_scattering_by_density_of_states_microvolt_per_K": {"300 K": [-315, -133, -5, -1], "600 K": [-397, -205, -37, 17], "900 K": [-356, -259, -83, 18]}, "seebeck_coefficient_by_axis_microvolt_per_K": {"a": {"300 K": [-362, -175, -55, -36], "600 K": [-459, -269, -119, -69], "900 K": [-376, -342, -184, -95]}, "b": {"300 K": [-368, -183, -77, -33], "600 K": [-486, -298, -159, -77], "900 K": [-425, -387, -229, -115]}, "c": {"300 K": [-370, -184, -68, -55], "600 K": [-463, -294, -158, -98], "900 K": [-71, -356, -238, -126]}}, "conductivity_over_relaxation_time_1e18_per_ohm_m_s": {"300 K": [0.1, 0.97, 7.7, 37], "600 K": [0.087, 0.83, 6.8, 36], "900 K": [0.2, 0.68, 5.6, 33]}, "conductivity_over_relaxation_time_by_axis_1e18_per_ohm_m_s": {"a": {"300 K": [0.22, 2.1, 16, 59], "600 K": [0.18, 1.7, 13, 57], "900 K": [0.36, 1.3, 11, 52]}, "b": {"300 K": [0.044, 0.43, 3.9, 26], "600 K": [0.041, 0.4, 3.8, 25], "900 K": [0.098, 0.37, 3.3, 23]}, "c": {"300 K": [0.04, 0.39, 3.5, 26], "600 K": [0.038, 0.36, 3.3, 25], "900 K": [0.13, 0.34, 3.0, 23]}}, "undoped_seebeck_coefficient_microvolt_per_K": {"300 K": -484, "600 K": -305, "900 K": -254}, "undoped_seebeck_coefficient_with_scattering_by_density_of_states_microvolt_per_K": {"300 K": -1013, "600 K": -538, "900 K": -363}, "undoped_seebeck_coefficient_by_axis_microvolt_per_K": {"a": {"300 K": -1038, "600 K": -510, "900 K": -347}, "b": {"300 K": -816, "600 K": -498, "900 K": -398}, "c": {"300 K": 593, "600 K": 223, "900 K": 46}}, "undoped_conductivity_over_relaxation_time_1e18_per_ohm_m_s": {"300 K": 7.9e-06, "600 K": 0.011, "900 K": 0.17}, "undoped_conductivity_over_relaxation_time_by_axis_1e18_per_ohm_m_s": {"a": {"300 K": 1.3e-05, "600 K": 0.02, "900 K": 0.3}, "b": {"300 K": 2.9e-06, "600 K": 0.0047, "900 K": 0.08}, "c": {"300 K": 7.7e-06, "600 K": 0.0095, "900 K": 0.13}}, "undoped_carriers_of_each_sign_per_cm3": {"300 K": 57000000000000.0, "600 K": 1e+17, "900 K": 2e+18}, "fermi_level_above_the_conduction_band_bottom_eV": {"300 K": [-0.04, 0.03, 0.18, 0.41], "600 K": [-0.15, -0.02, 0.15, 0.39], "900 K": [-0.22, -0.11, 0.09, 0.36]}, "conductivity_mass_in_electron_masses": {"300 K": [0.28, 0.29, 0.36, 0.76], "600 K": [0.33, 0.34, 0.41, 0.79], "900 K": [0.43, 0.43, 0.5, 0.86]}, "seebeck_mass_in_electron_masses": {"300 K": [0.36, 0.37, 0.44, 1.3], "600 K": [0.41, 0.42, 0.56, 1.3], "900 K": [0.57, 0.58, 0.7, 1.3]}, "highest_power_factor_over_relaxation_time_1e10_W_per_m_K2_s": {"300 K": 6.2, "600 K": 21, "900 K": 38}, "doping_at_that_power_factor_per_cm3": {"300 K": 6e+20, "600 K": 1e+21, "900 K": 1e+21}, "seebeck_coefficient_at_that_power_factor_microvolt_per_K": {"300 K": -47, "600 K": -77, "900 K": -108}, "with_a_coefficient_of_at_least_100_microvolt_per_K": {"highest_power_factor_over_relaxation_time_1e10_W_per_m_K2_s": {"300 K": 3.2, "600 K": 18}, "doping_at_that_power_factor_per_cm3": {"300 K": 2e+19, "600 K": 4e+20}, "seebeck_coefficient_at_that_power_factor_microvolt_per_K": {"300 K": -140, "600 K": -100}}, "gap_of_these_bands_eV": 0.64}, "structure": {"cell": {"a": 4.876, "b": 9.045, "c": 7.881}, "sites": [["Sr", "2a", 0, 0.0704, 0], ["Ca", "2a", 0, 0.3294, 0.3695], ["Ca", "2b", 0.5, 0.1801, 0.6691], ["Ca", "2b", 0.5, 0.4265, 0.043], ["Si", "2a", 0, 0.357, 0.7565], ["Si", "2b", 0.5, 0.1485, 0.28]], "relaxed_in": "r²SCAN", "starting_structure": "a calculated one from the Alexandria database"}, "ground_state": {"method": "r²SCAN", "program": "dft", "energy_above_hull_meV_per_atom": 6, "magnetic_order": "none"}, "notes_on_the_results": {"notes": ["The undoped crystal's own electrons and holes change the coefficient by 10 μV/K or more up to 10¹⁹ per cm³ at 900 K, and the second set's often at heavier doping and lower temperature too. Those values hang on the gap, and on giving electrons and holes the same relaxation time. r²SCAN usually makes a gap too narrow. HSE06 gives these bands a gap of 0.81 eV.", "The bands have a gap of 0.64 eV, against a gap of 0.65 eV without spin–orbit coupling.", "Within 0.3 eV of their bottom, the conduction bands have minima at Γ (one valley), at the zone-boundary point k = (0.5, 0.5, 0) (one valley, 0.21 eV higher) and at the zone-boundary point k = (0.5, 0.5, 0) (one valley, 0.29 eV higher). Here k is in the reciprocal axes of the conventional cell. Valleys with a barrier of under 15 meV between them count as one. Where two bands cross, the interpolation can make the crossing look like a valley.", "The sums count the calculated bands' states within 1.2 eV of the band edges, with BoltzTraP2's limit on the Fermi function's argument (fd._FD_XMAX) set to 60. For the second set, our script finds the mean squared velocity at each energy in bins of 0.005 meV, on up to eight randomly shifted k-meshes.", "BoltzTraP2 interpolated the bands from 574 k-points that symmetry leaves distinct, and misses further points near the edges by about 1 meV. The crystal's lattice planes lie up to 9.0 Å apart, so each k-point near a band edge was put on a line of 12 across the zone, at right angles to those planes. As a check, the sums were repeated with lines of half as many, and with a Fourier series that is smoother from one line to the next, each time with other random shifts. That changes the given tables of Seebeck coefficients and conductivities by 3% or less, with a coefficient's size taken as at least 86 μV/K and at most 500.", "The highest power factor is sought among the dopings of 10¹⁷ to 10²¹ per cm³ that give the coefficient the carriers' own sign, and leave the Fermi level within 0.5 eV of the gap. At 600 K it is still rising at one of those limits. At 300 and 600 K its coefficient is under 100 μV/K in size, so the carriers' own conduction of heat would leave a poor thermoelectric.", "The remaining notes are on the crystal's structure and ground state.", "At its size, the gap in r²SCAN is typically 20 to 40% too narrow, by our tests, and can be under half the real one."]}, "run_times": {"this_property": ["r²SCAN+SOC single point with band energies, 4 runs (12 atoms, 48 k-points): from 24 s (bands at 30 k-points) to 81 s (bands at 98 k-points) on 16 vCPUs (AMD EPYC), summing to 3.0 min.", "r²SCAN+SOC single point with band energies, 2 runs (12 atoms, 48 k-points): 87 s (bands at 179 k-points) and 3.5 min (bands at 178 k-points) on 16 vCPUs (Intel Xeon).", "BoltzTraP2, band interpolation and Boltzmann transport, 3 runs (12 atoms, 34 bands): from 25 s to 43 s (both of those: 574 irreducible k-points) on 4 vCPUs (Intel Xeon), summing to 1.8 min.", "BoltzTraP2, band interpolation and search for valleys (12 atoms, 34 bands, 223 irreducible k-points): 8 s on 4 vCPUs (AMD EPYC).", "Together these used 2.2 vCPU-hours."]}}